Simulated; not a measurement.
{"material": "amorphous SiO₂/largely crystalline HfO₂ with an oxide layer of 50% Mg and 50% Y", "family": "dipole layers between amorphous silica and largely crystalline hafnia", "design": {"dopant": "Mg", "codopant": "Y", "share": 50}, "added_cations_1e14_per_cm2": {"Mg": 3.63, "Y": 3.63}, "method": "Learned potentials made this structure. NEP89 quenched the two films, and PET-MAD relaxed them, and then, with every mass set to 25 u, melted the middle of the stack at 5000 K, held it at 3200 K for 4.5 ps, cooled it to 1400 K in 9 ps and then to 100 K, and relaxed it. r²SCAN at 500 eV (PAW, Γ point, dipole correction) then relaxed it for up to 12 steps, towards 0.12 eV/Å. Atoms tagged 0 stayed where the potentials put them, and those tagged 2 moved as one body. The undoped stacks' and crystalline oxides' values were calculated beforehand in the DFT code, with the same PAW files. A threshold shift is the vacuum step of a blank, which is the same stack with a layer of HfO₂, less this stack's.", "check_against_measurements": "This method missed its check: for six elements, differences between mean shifts were 0.32 V off, where 0.25 was allowed and predicting no change gives 0.44. That supports a large change's direction, and not its size. The other quantities are unchecked. Measured with Y alone, in other stacks: −0.14 V for 0.1 nm of its oxide, and −0.22 V for 0.7 nm (Zheng et al., IEEE Transactions on Electron Devices, 2022).", "limits": "There is no silicon channel, gate metal or fixed charge, and the layer was put at the interface by hand. The potentials have no explicit long-range electrostatics. PET-MAD's energies favour large dipoles more than r²SCAN's do, so it probably exaggerates differences between layers. The slab's free faces can set its gap. The melt's height is fixed by an assumed volume for each oxide, which the added thickness mostly repeats.", "note": "This is one small glass. Its step scatters from glass to glass by 0.6 to 1.2 V, depending on the layer, so only the mean of many is a prediction. A state's shares are as the DFT code divides it among the atoms, and another division would give other shares.", "zero_of_the_shifts": "The blank only adds HfO₂ to HfO₂, which should shift nothing, yet its vacuum step lies 0.26 ± 0.05 V from that of the stack with no layer, for an unknown cause. So the zero of these shifts is unsure by about that much, and those from the blank were mostly more negative than the measured ones.", "threshold_shift_of_all_cells_V": {"mean": -0.422, "standard_error": 0.072, "cells": 128, "mean_from_the_stack_with_no_layer": -0.158}, "r2SCAN": {"vacuum_step_hafnia_less_silica_eV": -1.026, "slab_gap_eV": 4.19, "highest_filled_state_shares": {"O": 0.96, "Si": 0.0, "Hf": 0.04, "Y": 0.0, "Mg": 0.0}, "lowest_empty_state_shares": {"O": 0.53, "Si": 0.03, "Hf": 0.3, "Y": 0.1, "Mg": 0.04}, "threshold_shift_V": -0.566, "largest_force_left_eV_per_angstrom": 0.117, "dopants": {"Mg": {"effective_coordination_number": 4.14, "oxygen_bond_angstrom": 2.023, "share_of_its_oxygens_on_Si": 0.62, "share_of_its_oxygens_on_Hf": 0.54}, "Y": {"effective_coordination_number": 5.01, "oxygen_bond_angstrom": 2.264, "share_of_its_oxygens_on_Si": 0.5, "share_of_its_oxygens_on_Hf": 0.61}}, "Si_O_Si_bridges": 40, "oxygens_on_one_Si": 16, "O_O_bonds": 0}, "structure_from_the_learned_potentials": {"cell_angstrom": [10.5, 10.5, 29.0], "elements": "O O O Si O O Si O O Si Si Si O O Si Si O Si O Si O Si Si Si O O Si O Si O O O Si Si O O Si O O Si O O Si O O O O O O O O O O Si O Si Si O O Si O O O O O O O O Si O O O O O O O Hf Hf Hf Hf Hf Hf O Hf O Hf O O O O Hf O Hf O O O Hf O O Hf O O O O O O Hf Hf O O O O Hf Hf O O O O O O O O O O Hf O O O O O Hf Hf Hf Hf O Hf O Hf O O O O O Hf O O Y Mg Y O Mg O O Y Mg O O O O Mg Y O", "tags": "100100001000001110111101111100100010100001000010111100110001100001110101211222212111111212221122221122111111212121212111212221212211222212121221111111111111111111", "positions_angstrom": [[9.297, 0.935, 11.317], [1.394, 6.51, 7.675], [8.62, 4.161, 5.418], [10.133, 7.411, 11.291], [8.257, 10.079, 8.958], [5.277, 7.773, 5.89], [3.845, 8.242, 6.458], [9.301, 0.424, 6.856], [6.692, 1.913, 12.773], [4.896, 7.31, 9.168], [1.675, 0.043, 9.043], [8.517, 4.153, 8.546], [9.757, 8.275, 7.589], [2.667, 0.768, 8.006], [8.567, 10.174, 10.627], [6.327, 3.095, 11.714], [4.882, 3.649, 12.153], [6.628, 7.547, 6.743], [4.153, 6.208, 10.044], [3.385, 1.088, 11.186], [3.91, 2.064, 10.022], [7.849, 9.668, 15.767], [4.367, 3.67, 6.46], [7.39, 1.664, 14.214], [9.488, 8.872, 11.135], [2.755, 2.082, 12.365], [8.776, 4.834, 11.522], [8.877, 6.454, 11.99], [2.022, 5.938, 6.293], [6.277, 7.185, 8.31], [7.087, 9.998, 11.261], [3.202, 4.806, 6.326], [3.911, 0.792, 6.996], [8.727, 9.536, 7.507], [6.334, 2.684, 10.11], [3.847, 7.892, 8.061], [3.452, 3.516, 12.885], [3.892, 2.138, 6.038], [4.679, 3.568, 8.05], [0.535, 7.675, 8.396], [0.061, 2.708, 6.587], [10.066, 4.126, 12.127], [7.195, 4.681, 6.088], [7.486, 8.92, 6.676], [1.434, 8.998, 8.639], [0.747, 5.16, 5.576], [9.315, 9.888, 16.387], [3.81, 9.864, 6.215], [0.058, 6.964, 9.778], [6.443, 2.202, 15.438], [7.508, 0.026, 14.385], [3.442, 10.323, 14.98], [7.202, 4.192, 7.626], [10.064, 4.243, 6.237], [2.496, 4.736, 12.496], [5.614, 9.381, 11.472], [5.148, 2.332, 8.978], [7.341, 6.294, 6.027], [0.371, 0.977, 8.842], [1.829, 10.233, 15.136], [2.163, 0.189, 10.588], [2.702, 7.331, 5.703], [9.688, 4.899, 7.689], [8.979, 2.593, 8.662], [5.714, 4.137, 5.61], [0.938, 6.995, 12.15], [5.556, 8.493, 12.807], [8.48, 4.879, 9.951], [9.943, 1.676, 7.711], [5.161, 8.6, 10.153], [5.21, 1.019, 7.992], [4.562, 0.147, 11.741], [9.934, 0.773, 23.582], [9.665, 5.982, 14.981], [4.226, 1.129, 18.148], [1.185, 3.166, 21.566], [2.937, 4.583, 22.048], [1.184, 1.921, 23.154], [8.19, 7.165, 23.157], [8.044, 3.625, 19.196], [6.437, 4.584, 22.047], [5.96, 1.599, 17.473], [5.634, 6.686, 18.402], [8.368, 8.405, 19.489], [2.968, 9.49, 19.957], [3.031, 7.187, 16.426], [7.091, 1.899, 18.97], [8.196, 8.415, 21.575], [1.445, 0.581, 16.548], [1.186, 5.694, 21.767], [9.937, 9.829, 22.06], [1.188, 8.415, 21.574], [1.133, 3.368, 19.292], [9.995, 7.292, 19.819], [9.94, 8.462, 23.537], [2.936, 8.464, 23.53], [8.186, 1.918, 23.152], [2.934, 3.216, 23.522], [7.613, 8.116, 15.228], [2.266, 4.196, 15.797], [9.935, 3.214, 23.528], [4.685, 0.445, 21.763], [9.282, 10.13, 19.507], [2.035, 5.992, 15.06], [3.69, 8.798, 17.65], [6.443, 9.127, 19.831], [4.639, 8.251, 19.436], [4.577, 4.909, 18.87], [4.688, 5.698, 21.759], [7.993, 4.838, 17.544], [6.434, 3.215, 23.518], [2.897, 4.168, 19.773], [2.934, 9.832, 22.056], [6.839, 6.549, 16.749], [2.941, 6.021, 23.576], [0.894, 9.279, 18.316], [8.188, 0.442, 21.768], [9.918, 4.202, 19.889], [1.255, 1.395, 19.022], [1.601, 8.619, 15.525], [2.936, 0.775, 23.578], [6.376, 4.55, 19.892], [1.184, 0.443, 21.769], [4.683, 3.171, 21.564], [6.435, 9.832, 22.056], [6.591, 10.148, 16.688], [6.438, 6.021, 23.575], [3.3, 6.758, 19.617], [8.192, 3.166, 21.566], [8.188, 5.694, 21.764], [10.17, 0.525, 17.942], [2.655, 0.008, 18.181], [4.684, 1.921, 23.148], [4.689, 7.168, 23.154], [9.936, 6.019, 23.58], [9.937, 4.581, 22.052], [1.359, 6.824, 17.646], [1.188, 7.166, 23.158], [0.778, 3.581, 14.608], [6.439, 8.463, 23.528], [3.59, 5.299, 17.04], [4.687, 8.42, 21.572], [6.433, 0.775, 23.576], [1.38, 7.715, 19.49], [8.302, 7.63, 17.635], [5.339, 3.572, 17.46], [0.027, 1.91, 12.852], [5.515, 3.964, 15.466], [10.29, 7.614, 16.366], [9.365, 2.343, 17.752], [8.008, 6.486, 13.968], [6.842, 5.364, 15.124], [8.839, 2.347, 14.364], [9.456, 3.857, 15.998], [0.731, 5.389, 13.476], [4.982, 7.367, 15.795], [3.779, 3.506, 14.517], [1.03, 3.905, 17.348], [7.365, 4.293, 12.122], [2.658, 6.202, 11.242], [5.238, 9.241, 14.745], [0.914, 0.297, 13.963]]}, "structure_after_r2SCAN": {"cell_angstrom": [10.5, 10.5, 29.0], "elements": "O O O Si O O Si O O Si Si Si O O Si Si O Si O Si O Si Si Si O O Si O Si O O O Si Si O O Si O O Si O O Si O O O O O O O O O O Si O Si Si O O Si O O O O O O O O Si O O O O O O O Hf Hf Hf Hf Hf Hf O Hf O Hf O O O O Hf O Hf O O O Hf O O Hf O O O O O O Hf Hf O O O O Hf Hf O O O O O O O O O O Hf O O O O O Hf Hf Hf Hf O Hf O Hf O O O O O Hf O O Y Mg Y O Mg O O Y Mg O O O O Mg Y O", "tags": "100100001000001110111101111100100010100001000010111100110001100001110101211222212111111212221122221122111111212121212111212221212211222212121221111111111111111111", "positions_angstrom": [[9.204, 0.976, 11.241], [1.394, 6.51, 7.675], [8.62, 4.161, 5.418], [10.132, 7.446, 11.257], [8.257, 10.079, 8.958], [5.277, 7.773, 5.89], [3.845, 8.242, 6.458], [9.301, 0.424, 6.856], [6.615, 1.955, 12.589], [4.896, 7.31, 9.168], [1.675, 0.043, 9.043], [8.517, 4.153, 8.546], [9.757, 8.275, 7.589], [2.667, 0.768, 8.006], [8.538, 10.171, 10.607], [6.283, 3.199, 11.619], [4.828, 3.738, 12.029], [6.628, 7.547, 6.743], [4.174, 6.219, 10.063], [3.412, 0.99, 11.201], [3.986, 1.96, 10.058], [7.642, 9.562, 15.461], [4.367, 3.67, 6.46], [7.289, 1.598, 14.011], [9.517, 8.914, 11.1], [2.754, 2.026, 12.298], [8.732, 4.893, 11.438], [8.858, 6.498, 11.903], [2.022, 5.938, 6.293], [6.277, 7.185, 8.31], [7.07, 9.935, 11.24], [3.202, 4.806, 6.326], [3.911, 0.792, 6.996], [8.727, 9.536, 7.507], [6.352, 2.784, 10.028], [3.847, 7.892, 8.061], [3.388, 3.499, 12.721], [3.892, 2.138, 6.038], [4.679, 3.568, 8.05], [0.535, 7.675, 8.396], [0.061, 2.708, 6.587], [10.009, 4.136, 11.972], [7.195, 4.681, 6.088], [7.486, 8.92, 6.676], [1.434, 8.998, 8.639], [0.747, 5.16, 5.576], [9.093, 9.794, 16.102], [3.81, 9.864, 6.215], [0.048, 6.956, 9.758], [6.323, 2.099, 15.228], [7.357, -0.042, 14.102], [3.241, 10.24, 14.802], [7.202, 4.192, 7.626], [10.064, 4.243, 6.237], [2.386, 4.657, 12.293], [5.61, 9.299, 11.422], [5.148, 2.332, 8.978], [7.341, 6.294, 6.027], [0.371, 0.977, 8.842], [1.625, 10.104, 14.873], [2.187, 0.128, 10.575], [2.702, 7.331, 5.703], [9.688, 4.899, 7.689], [8.979, 2.593, 8.662], [5.714, 4.137, 5.61], [0.93, 7.015, 12.105], [5.547, 8.275, 12.65], [8.397, 4.958, 9.888], [9.943, 1.676, 7.711], [5.118, 8.669, 10.051], [5.21, 1.019, 7.992], [4.541, 0.026, 11.838], [9.632, 0.54, 23.263], [9.474, 5.878, 14.777], [3.992, 0.918, 17.9], [0.882, 2.933, 21.247], [2.635, 4.35, 21.729], [0.882, 1.688, 22.835], [7.888, 6.932, 22.838], [7.79, 3.466, 18.898], [6.134, 4.351, 21.728], [5.698, 1.445, 17.19], [5.422, 6.531, 18.169], [8.078, 8.244, 19.184], [2.655, 9.274, 19.642], [2.819, 7.076, 16.133], [6.904, 1.707, 18.615], [7.894, 8.182, 21.256], [1.182, 0.432, 16.273], [0.884, 5.461, 21.448], [9.635, 9.596, 21.741], [0.886, 8.182, 21.255], [0.843, 3.162, 19.014], [9.717, 7.14, 19.454], [9.638, 8.229, 23.218], [2.634, 8.231, 23.211], [7.883, 1.685, 22.833], [2.632, 2.983, 23.204], [7.418, 8.025, 14.933], [2.132, 4.079, 15.59], [9.633, 2.981, 23.209], [4.383, 0.212, 21.444], [9.029, 9.944, 19.221], [1.903, 5.848, 14.786], [3.462, 8.653, 17.365], [6.157, 8.995, 19.536], [4.378, 8.078, 19.139], [4.296, 4.765, 18.627], [4.385, 5.465, 21.44], [7.735, 4.696, 17.271], [6.131, 2.982, 23.199], [2.601, 3.979, 19.476], [2.632, 9.599, 21.737], [6.587, 6.443, 16.485], [2.638, 5.788, 23.257], [0.62, 9.097, 17.977], [7.886, 0.209, 21.449], [9.646, 4.05, 19.598], [1.025, 1.198, 18.75], [1.389, 8.49, 15.22], [2.633, 0.542, 23.26], [6.092, 4.342, 19.595], [0.881, 0.21, 21.45], [4.381, 2.938, 21.245], [6.133, 9.6, 21.737], [6.359, 10.018, 16.367], [6.135, 5.788, 23.256], [3.042, 6.573, 19.298], [7.889, 2.933, 21.247], [7.886, 5.462, 21.445], [9.924, 0.38, 17.683], [2.402, -0.159, 17.882], [4.382, 1.688, 22.829], [4.386, 6.935, 22.835], [9.634, 5.786, 23.261], [9.635, 4.348, 21.733], [1.14, 6.671, 17.327], [0.885, 6.933, 22.839], [0.658, 3.482, 14.385], [6.136, 8.23, 23.209], [3.406, 5.222, 16.794], [4.384, 8.187, 21.253], [6.131, 0.542, 23.257], [1.115, 7.543, 19.172], [8.042, 7.531, 17.321], [5.039, 3.393, 17.2], [-0.023, 1.912, 12.723], [5.384, 3.838, 15.262], [10.063, 7.548, 16.134], [9.219, 2.251, 17.55], [7.783, 6.408, 13.742], [6.617, 5.272, 14.87], [8.74, 2.262, 14.198], [9.323, 3.792, 15.801], [0.624, 5.322, 13.31], [4.782, 7.287, 15.538], [3.67, 3.438, 14.343], [0.856, 3.772, 17.093], [7.318, 4.392, 12.072], [2.62, 6.208, 11.183], [5.033, 9.167, 14.502], [0.767, 0.169, 13.665]]}, "run_times": ["melt and quench of 2 cells with the learned potential PET-MAD, 64 runs (162 atoms): 3,751 to 5,517 s each on 4 vCPUs (AMD EPYC).", "r²SCAN relaxation, 128 runs (162 atoms): 134 to 1,151 s each on 16 vCPUs (AMD EPYC, Intel Xeon).", "HSE06 single point, 4 runs (162 atoms): 426 to 586 s each on 16 vCPUs (AMD EPYC)."]}